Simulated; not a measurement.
{"formula": "GdFeO3", "space_group": "Pnma", "property": "the electronic and static permittivities, Born charges and optical vibrations at Γ", "method": {"name": "the dielectric response, starting from the crystal as relaxed in r²SCAN0", "program": "our DFT code", "run_in": "PBEsol+U", "as_run": ["Perturbation theory here doesn't take r²SCAN0 with spin, so the crystal was relaxed again in PBEsol+U, with a U of 3.5 eV on Fe. Its cell is then 0.2% larger, and its gap on the k-mesh is 2.03 eV."], "in_general": "Perturbation theory gives the electronic permittivity and Born charges, without dispersion corrections. Where it can't take the ground state's functional, the crystal is relaxed in another. Harmonic vibrations give the ions' part. Against measurements, r²SCAN's electronic permittivity was typically 5% off (HSE06's 2%), at worst 31% high or 66% low, and the top frequency 3%. Across 120 crystals, r²SCAN's static permittivity was typically 4% off below 20, and 21% above. Our DFT code gives the electrons' response and force constants. A repeat uses VASP. Our own scripts take slopes where VASP gives only forces or Berry phases, impose symmetry and sum rules, find the modes, and apply Gonze and Lee's formulas.", "caveats": ["In our tests on other crystals, without a U, PBEsol's electronic permittivity was typically 10% above measurement, and more at narrow gaps."]}, "notes": ["Perturbation theory here doesn't take r²SCAN0 with spin, so the crystal was relaxed again in PBEsol+U, with a U of 3.5 eV on Fe. Its cell is then 0.2% larger, and its gap on the k-mesh is 2.03 eV. In our tests on other crystals, without a U, PBEsol's electronic permittivity was typically 10% above measurement, and more at narrow gaps.", "Our DFT code calculated the response to a field and the vibrations at Γ by perturbation theory in PBEsol+U, for the relaxed crystal, in its magnetic order and averaged over that order's domains."], "values": {"electronic_permittivity": 6.77, "static_permittivity": 29.6, "refractive_index": 2.601, "birefringence": 0.068, "lowest_optical_vibration_at_Γ_in_cm⁻¹": 78, "highest_vibration_at_Γ_without_the_longitudinal_shift_in_cm⁻¹": 621, "highest_vibration_at_Γ_with_the_longitudinal_shift_in_cm⁻¹": 621}, "structure": {"cell": {"a": 5.579, "b": 7.643, "c": 5.329}, "sites": [["Gd", "4c", 0.062, 0.25, 0.484], ["Fe", "4a", 0, 0, 0], ["O", "4c", 0.467, 0.25, 0.6008], ["O", "8d", 0.1998, 0.5526, 0.6982]], "relaxed_in": "r²SCAN0", "starting_structure": "a measured one from the Crystallography Open Database"}, "notes_on_the_results": {"notes": ["Electronic permittivity ε∞, with the ions held: 6.97 along a, 6.61 along b and 6.72 along c, with a mean of 6.77. Well below the gap and above the vibrations, the mean gives a refractive index of 2.601, and the birefringence is 0.068.", "Born charges in e, as means over directions: Gd +4.04, Fe +4.12, O1 −2.74 (principal values −3.31, −2.91 and −1.99), O2 −2.71 (principal values −3.45, −2.44 and −2.23).", "Static permittivity, with the ions free and the cell held: 28.3 along a, 29.9 along b and 30.7 along c, with a mean of 29.6. Of the 22.9 that the ions add to the mean, 3.36 comes from the vibration at 239 cm⁻¹ (kinetic energy 63% Fe and 35% O), 2.93 from that at 296 cm⁻¹ (61% Fe and 36% O) and 2.86 from that at 230 cm⁻¹ (54% O and 44% Fe). The lowest vibration that adds 0.1 or more is at 153 cm⁻¹ (34% O, 33% Gd and 33% Fe), and adds 2.47. The polar vibrations' mean frequency, weighted by what each adds and taken over inverse squares, is 220 cm⁻¹.", "Optical vibrations at Γ, without the longitudinal shift, run from 78 to 621 cm⁻¹, and number 57. The lowest one's kinetic energy is 82% Gd and 10% O, and the highest one's 100% O. With the field that a long polar wave brings, the polar vibrations reach 605 cm⁻¹ at most, so the highest frequency is still the 621 of one that isn't polar."]}, "run_times": {"this_calculation": ["Our DFT code, PBEsol+U single point (20 atoms, 36 k-points, spin-polarised): 30 s on 4 vCPUs (AMD EPYC).", "Our DFT code, PBEsol+U single point (20 atoms, 180 k-points, spin-polarised): 37 s on 16 vCPUs (AMD EPYC).", "Our DFT code, PBEsol+U relaxation (20 atoms, 36 k-points, spin-polarised, 8 steps): 49 s on 16 vCPUs (AMD EPYC).", "Our DFT code, PBEsol+U single point with band energies, 2 runs (20 atoms, 180 k-points, spin-polarised): 33 s (bands at 5 k-points) and 2.0 min (bands at 102 k-points) on 16 vCPUs.", "Our DFT code, PBEsol+U DFPT Γ-point phonons, permittivity and Born charges with their ground state (20 atoms, 72 k-points, 288-point k-mesh for the field's response in a reduced basis, spin-polarised): 29 min on 16 vCPUs (AMD EPYC).", "Together these used 8.9 vCPU-hours."]}}